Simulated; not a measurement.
{"series": "Core levels after adsorption of SiH2(NEt2)2 on bare silicides and aluminides", "what_changes": "the compound", "about": "These values are gathered from the members' own records, and the series may have further members that aren't given here. A pair of members is compared in the methods that have both. The methods disagree on it if two put it in opposite orders, each by more than any stated margin, and it's otherwise too close to tell if one is within that margin. Signs are counted likewise. A percentage is null where the mean size is within the margin. Agreement between methods doesn't show that they're right.", "quantities": [{"quantity": "Si 2p3/2 binding energy from the Fermi level, in eV", "methods_and_checks": ["Plane-wave PAW DFT in VASP 6.6.1, as the difference of total energies with and without a core hole, corrected on a surface for the hole's periodic images. Each functional takes the same structure, which r²SCAN+rVV10 in our DFT code relaxed, mostly from a learned potential's proposal. Each element's binding energies are tied to one measured line, so the functionals' agreement on their size shows little, and it's their changes between members that test them. The runs have a frozen core, and on our test molecules r²SCAN's 2p shifts of Al, Si, P and S were on average 6 to 7% larger than all-electron PySCF's, by up to 0.6 eV, and some metals' were off by as large a share or more. A small shift whose initial- and final-state parts nearly cancel can be off by a larger one. A member with unlike atoms of an element gives the sort that its note names. Unless the quantity names an element, that atom can be of another element from one member to the next, as the one that binds comes first. Outside metals each face has its own zero, its vacuum level, so a change of binding energy between faces includes that of their potentials, and spectra wouldn't show it as it stands. Members can differ in their site and coverage, and their own records have the known errors."], "members": [{"member": "bare C54-TiSi₂(001)", "note": "2p3/2 of Si in SiH2(NEt2)2, bonded to 2 H and 2 N, and to Si of the surface; its own record has a doubt; its sort is unchecked against measurements", "r²SCAN": 100.09, "RPBE": 100.09, "PBEsol": 100.1}, {"member": "bare CoSi₂(111), ending in a Si–Co–Si trilayer", "note": "2p3/2 of Si in SiH2(NEt2)2, bonded to 2 H and 2 N, and to Co of the surface; its own record has a doubt; its sort is unchecked against measurements", "r²SCAN": 99.85, "RPBE": 99.91, "PBEsol": 99.92}, {"member": "bare NiSi(010), in the setting Pnma, whose b is the shortest axis", "note": "2p3/2 of Si in SiH2(NEt2)2, bonded to 2 H and 2 N, and to 2 Ni of the surface; its sort is unchecked against measurements", "r²SCAN": 101.07, "RPBE": 101.05, "PBEsol": 101.03}], "agreement": {"margin": 0.1, "all methods": {"on_each_member's_sign": {"agree": 3, "disagree": 0}, "on_each_pair's_order": {"agree": 3, "disagree": 0}}, "RPBE against r²SCAN": {"on_each_member's_sign": {"agree": 3, "disagree": 0}, "on_each_pair's_order": {"agree": 3, "disagree": 0}, "mean_difference": 0.0133, "mean_absolute_difference_as_percent_of_the_mean_size": 0.0, "mean_absolute_difference_in_changes_between_members_as_percent_of_their_mean_size": 6.6}, "PBEsol against r²SCAN": {"on_each_member's_sign": {"agree": 3, "disagree": 0}, "on_each_pair's_order": {"agree": 3, "disagree": 0}, "mean_difference": 0.0133, "mean_absolute_difference_as_percent_of_the_mean_size": 0.0, "mean_absolute_difference_in_changes_between_members_as_percent_of_their_mean_size": 9.0}}}, {"quantity": "shift from free SiH2(NEt2)2's Si bonded to 2 H and 2 N, in eV", "methods_and_checks": ["Plane-wave PAW DFT in VASP 6.6.1, as the difference of total energies with and without a core hole, corrected on a surface for the hole's periodic images. Each functional takes the same structure, which r²SCAN+rVV10 in our DFT code relaxed, mostly from a learned potential's proposal. Each element's binding energies are tied to one measured line, so the functionals' agreement on their size shows little, and it's their changes between members that test them. The runs have a frozen core, and on our test molecules r²SCAN's 2p shifts of Al, Si, P and S were on average 6 to 7% larger than all-electron PySCF's, by up to 0.6 eV, and some metals' were off by as large a share or more. A small shift whose initial- and final-state parts nearly cancel can be off by a larger one. A member with unlike atoms of an element gives the sort that its note names. Unless the quantity names an element, that atom can be of another element from one member to the next, as the one that binds comes first. Outside metals each face has its own zero, its vacuum level, so a change of binding energy between faces includes that of their potentials, and spectra wouldn't show it as it stands. Members can differ in their site and coverage, and their own records have the known errors."], "members": [{"member": "bare C54-TiSi₂(001)", "note": "2p3/2 of Si in SiH2(NEt2)2, bonded to 2 H and 2 N, and to Si of the surface; counted from free SiH2(NEt2)2's Si bonded to 2 H and 2 N; its own record has a doubt; its sort is unchecked against measurements", "r²SCAN": -2.27, "RPBE": -2.27, "PBEsol": -2.12}, {"member": "bare CoSi₂(111), ending in a Si–Co–Si trilayer", "note": "2p3/2 of Si in SiH2(NEt2)2, bonded to 2 H and 2 N, and to Co of the surface; counted from free SiH2(NEt2)2's Si bonded to 2 H and 2 N; its own record has a doubt; its sort is unchecked against measurements", "r²SCAN": -0.97, "RPBE": -1.06, "PBEsol": -0.94}, {"member": "bare NiSi(010), in the setting Pnma, whose b is the shortest axis", "note": "2p3/2 of Si in SiH2(NEt2)2, bonded to 2 H and 2 N, and to 2 Ni of the surface; counted from free SiH2(NEt2)2's Si bonded to 2 H and 2 N; its sort is unchecked against measurements", "r²SCAN": -0.33, "RPBE": -0.44, "PBEsol": -0.3}], "agreement": {"margin": 0.1, "all methods": {"on_each_member's_sign": {"agree": 3, "disagree": 0}, "on_each_pair's_order": {"agree": 3, "disagree": 0}}, "RPBE against r²SCAN": {"on_each_member's_sign": {"agree": 3, "disagree": 0}, "on_each_pair's_order": {"agree": 3, "disagree": 0}, "mean_difference": -0.0667, "mean_absolute_difference_as_percent_of_the_mean_size": 5.6, "mean_absolute_difference_in_changes_between_members_as_percent_of_their_mean_size": 5.7}, "PBEsol against r²SCAN": {"on_each_member's_sign": {"agree": 3, "disagree": 0}, "on_each_pair's_order": {"agree": 3, "disagree": 0}, "mean_difference": 0.07, "mean_absolute_difference_as_percent_of_the_mean_size": 5.9, "mean_absolute_difference_in_changes_between_members_as_percent_of_their_mean_size": 6.2}}}, {"quantity": "N 1s binding energy from the Fermi level, in eV", "methods_and_checks": ["Plane-wave PAW DFT in VASP 6.6.1, as the difference of total energies with and without a core hole, corrected on a surface for the hole's periodic images. Each functional takes the same structure, which r²SCAN+rVV10 in our DFT code relaxed, mostly from a learned potential's proposal. Each element's binding energies are tied to one measured line, so the functionals' agreement on their size shows little, and it's their changes between members that test them. The runs have a frozen core, and on our test molecules r²SCAN's 2p shifts of Al, Si, P and S were on average 6 to 7% larger than all-electron PySCF's, by up to 0.6 eV, and some metals' were off by as large a share or more. A small shift whose initial- and final-state parts nearly cancel can be off by a larger one. A member with unlike atoms of an element gives the sort that its note names. Unless the quantity names an element, that atom can be of another element from one member to the next, as the one that binds comes first. Outside metals each face has its own zero, its vacuum level, so a change of binding energy between faces includes that of their potentials, and spectra wouldn't show it as it stands. Members can differ in their site and coverage, and their own records have the known errors."], "members": [{"member": "bare C54-TiSi₂(001)", "note": "1s of N in SiH2(NEt2)2, bonded to 2 C and Si, and to Ti of the surface; its own record has a doubt; its sort is unchecked against measurements", "r²SCAN": 398.26, "RPBE": 398.26, "PBEsol": 398.41}, {"member": "bare CoSi₂(111), ending in a Si–Co–Si trilayer", "note": "1s of N in SiH2(NEt2)2, bonded to 2 C and Si, and to Si of the surface; its own record has a doubt; its sort is unchecked against measurements", "r²SCAN": 398.43, "RPBE": 398.48, "PBEsol": 398.63}, {"member": "bare NiSi(010), in the setting Pnma, whose b is the shortest axis", "note": "1s of N in SiH2(NEt2)2, bonded to 2 C and Si, and to Si of the surface; its sort is unchecked against measurements", "r²SCAN": 399.66, "RPBE": 399.64, "PBEsol": 399.76}], "agreement": {"margin": 0.1, "all methods": {"on_each_member's_sign": {"agree": 3, "disagree": 0}, "on_each_pair's_order": {"agree": 3, "disagree": 0}}, "RPBE against r²SCAN": {"on_each_member's_sign": {"agree": 3, "disagree": 0}, "on_each_pair's_order": {"agree": 3, "disagree": 0}, "mean_difference": 0.01, "mean_absolute_difference_as_percent_of_the_mean_size": 0.0, "mean_absolute_difference_in_changes_between_members_as_percent_of_their_mean_size": 5.0}, "PBEsol against r²SCAN": {"on_each_member's_sign": {"agree": 3, "disagree": 0}, "on_each_pair's_order": {"agree": 3, "disagree": 0}, "mean_difference": 0.15, "mean_absolute_difference_as_percent_of_the_mean_size": 0.0, "mean_absolute_difference_in_changes_between_members_as_percent_of_their_mean_size": 7.1}}}, {"quantity": "shift from free SiH2(NEt2)2's N bonded to 2 C and Si, in eV", "methods_and_checks": ["Plane-wave PAW DFT in VASP 6.6.1, as the difference of total energies with and without a core hole, corrected on a surface for the hole's periodic images. Each functional takes the same structure, which r²SCAN+rVV10 in our DFT code relaxed, mostly from a learned potential's proposal. Each element's binding energies are tied to one measured line, so the functionals' agreement on their size shows little, and it's their changes between members that test them. The runs have a frozen core, and on our test molecules r²SCAN's 2p shifts of Al, Si, P and S were on average 6 to 7% larger than all-electron PySCF's, by up to 0.6 eV, and some metals' were off by as large a share or more. A small shift whose initial- and final-state parts nearly cancel can be off by a larger one. A member with unlike atoms of an element gives the sort that its note names. Unless the quantity names an element, that atom can be of another element from one member to the next, as the one that binds comes first. Outside metals each face has its own zero, its vacuum level, so a change of binding energy between faces includes that of their potentials, and spectra wouldn't show it as it stands. Members can differ in their site and coverage, and their own records have the known errors."], "members": [{"member": "bare C54-TiSi₂(001)", "note": "1s of N in SiH2(NEt2)2, bonded to 2 C and Si, and to Ti of the surface; counted from free SiH2(NEt2)2's N bonded to 2 C and Si; its own record has a doubt; its sort is unchecked against measurements", "r²SCAN": -1.51, "RPBE": -1.57, "PBEsol": -1.45}, {"member": "bare CoSi₂(111), ending in a Si–Co–Si trilayer", "note": "1s of N in SiH2(NEt2)2, bonded to 2 C and Si, and to Si of the surface; counted from free SiH2(NEt2)2's N bonded to 2 C and Si; its own record has a doubt; its sort is unchecked against measurements", "r²SCAN": 0.19, "RPBE": 0.05, "PBEsol": 0.12}, {"member": "bare NiSi(010), in the setting Pnma, whose b is the shortest axis", "note": "1s of N in SiH2(NEt2)2, bonded to 2 C and Si, and to Si of the surface; counted from free SiH2(NEt2)2's N bonded to 2 C and Si; its sort is unchecked against measurements", "r²SCAN": 0.83, "RPBE": 0.69, "PBEsol": 0.77}], "agreement": {"margin": 0.1, "all methods": {"on_each_member's_sign": {"agree": 2, "disagree": 0, "too_close_to_tell": 1}, "on_each_pair's_order": {"agree": 3, "disagree": 0}}, "RPBE against r²SCAN": {"on_each_member's_sign": {"agree": 2, "disagree": 0, "too_close_to_tell": 1}, "on_each_pair's_order": {"agree": 3, "disagree": 0}, "mean_difference": -0.113, "mean_absolute_difference_as_percent_of_the_mean_size": 13.4, "mean_absolute_difference_in_changes_between_members_as_percent_of_their_mean_size": 3.4}, "PBEsol against r²SCAN": {"on_each_member's_sign": {"agree": 3, "disagree": 0}, "on_each_pair's_order": {"agree": 3, "disagree": 0}, "mean_difference": -0.0233, "mean_absolute_difference_as_percent_of_the_mean_size": 7.5, "mean_absolute_difference_in_changes_between_members_as_percent_of_their_mean_size": 5.6}}}, {"quantity": "C 1s binding energy from the Fermi level, in eV", "methods_and_checks": ["Plane-wave PAW DFT in VASP 6.6.1, as the difference of total energies with and without a core hole, corrected on a surface for the hole's periodic images. Each functional takes the same structure, which r²SCAN+rVV10 in our DFT code relaxed, mostly from a learned potential's proposal. Each element's binding energies are tied to one measured line, so the functionals' agreement on their size shows little, and it's their changes between members that test them. The runs have a frozen core, and on our test molecules r²SCAN's 2p shifts of Al, Si, P and S were on average 6 to 7% larger than all-electron PySCF's, by up to 0.6 eV, and some metals' were off by as large a share or more. A small shift whose initial- and final-state parts nearly cancel can be off by a larger one. A member with unlike atoms of an element gives the sort that its note names. Unless the quantity names an element, that atom can be of another element from one member to the next, as the one that binds comes first. Outside metals each face has its own zero, its vacuum level, so a change of binding energy between faces includes that of their potentials, and spectra wouldn't show it as it stands. Members can differ in their site and coverage, and their own records have the known errors."], "members": [{"member": "bare C54-TiSi₂(001)", "note": "1s of C in SiH2(NEt2)2, bonded to 2 H, N and C; its own record has a doubt; its sort is unchecked against measurements", "r²SCAN": 285.6, "RPBE": 285.56, "PBEsol": 285.57}, {"member": "bare CoSi₂(111), ending in a Si–Co–Si trilayer", "note": "1s of C in SiH2(NEt2)2, bonded to 2 H, N and C; its own record has a doubt; its sort is unchecked against measurements", "r²SCAN": 285.35, "RPBE": 285.37, "PBEsol": 285.39}, {"member": "bare NiSi(010), in the setting Pnma, whose b is the shortest axis", "note": "1s of C in SiH2(NEt2)2, bonded to 2 H, N and C; the mean of 2 at 286.18 and 2 at 285.85 in r²SCAN; its own record has a doubt; its sort is unchecked against measurements", "r²SCAN": 286.01, "RPBE": 286.0, "PBEsol": 285.99}], "agreement": {"margin": 0.1, "all methods": {"on_each_member's_sign": {"agree": 3, "disagree": 0}, "on_each_pair's_order": {"agree": 3, "disagree": 0}}, "RPBE against r²SCAN": {"on_each_member's_sign": {"agree": 3, "disagree": 0}, "on_each_pair's_order": {"agree": 3, "disagree": 0}, "mean_difference": -0.01, "mean_absolute_difference_as_percent_of_the_mean_size": 0.0, "mean_absolute_difference_in_changes_between_members_as_percent_of_their_mean_size": 9.1}, "PBEsol against r²SCAN": {"on_each_member's_sign": {"agree": 3, "disagree": 0}, "on_each_pair's_order": {"agree": 3, "disagree": 0}, "mean_difference": -0.00333, "mean_absolute_difference_as_percent_of_the_mean_size": 0.0, "mean_absolute_difference_in_changes_between_members_as_percent_of_their_mean_size": 10.6}}}, {"quantity": "shift from free SiH2(NEt2)2's C bonded to 2 H, N and C, in eV", "methods_and_checks": ["Plane-wave PAW DFT in VASP 6.6.1, as the difference of total energies with and without a core hole, corrected on a surface for the hole's periodic images. Each functional takes the same structure, which r²SCAN+rVV10 in our DFT code relaxed, mostly from a learned potential's proposal. Each element's binding energies are tied to one measured line, so the functionals' agreement on their size shows little, and it's their changes between members that test them. The runs have a frozen core, and on our test molecules r²SCAN's 2p shifts of Al, Si, P and S were on average 6 to 7% larger than all-electron PySCF's, by up to 0.6 eV, and some metals' were off by as large a share or more. A small shift whose initial- and final-state parts nearly cancel can be off by a larger one. A member with unlike atoms of an element gives the sort that its note names. Unless the quantity names an element, that atom can be of another element from one member to the next, as the one that binds comes first. Outside metals each face has its own zero, its vacuum level, so a change of binding energy between faces includes that of their potentials, and spectra wouldn't show it as it stands. Members can differ in their site and coverage, and their own records have the known errors."], "members": [{"member": "bare C54-TiSi₂(001)", "note": "1s of C in SiH2(NEt2)2, bonded to 2 H, N and C; counted from free SiH2(NEt2)2's C bonded to 2 H, N and C; its own record has a doubt; its sort is unchecked against measurements", "r²SCAN": -1.81, "RPBE": -1.86, "PBEsol": -1.77}, {"member": "bare CoSi₂(111), ending in a Si–Co–Si trilayer", "note": "1s of C in SiH2(NEt2)2, bonded to 2 H, N and C; counted from free SiH2(NEt2)2's C bonded to 2 H, N and C; its own record has a doubt; its sort is unchecked against measurements", "r²SCAN": -0.53, "RPBE": -0.66, "PBEsol": -0.6}, {"member": "bare NiSi(010), in the setting Pnma, whose b is the shortest axis", "note": "1s of C in SiH2(NEt2)2, bonded to 2 H, N and C; the mean of 2 at -0.27 and 2 at -0.59 in r²SCAN; counted from free SiH2(NEt2)2's C bonded to 2 H, N and C; its own record has a doubt; its sort is unchecked against measurements", "r²SCAN": -0.43, "RPBE": -0.54, "PBEsol": -0.46}], "agreement": {"margin": 0.1, "all methods": {"on_each_member's_sign": {"agree": 3, "disagree": 0}, "on_each_pair's_order": {"agree": 2, "disagree": 0, "too_close_to_tell": 1}}, "RPBE against r²SCAN": {"on_each_member's_sign": {"agree": 3, "disagree": 0}, "on_each_pair's_order": {"agree": 2, "disagree": 0, "too_close_to_tell": 1}, "mean_difference": -0.0967, "mean_absolute_difference_as_percent_of_the_mean_size": 10.5, "mean_absolute_difference_in_changes_between_members_as_percent_of_their_mean_size": 5.8}, "PBEsol against r²SCAN": {"on_each_member's_sign": {"agree": 3, "disagree": 0}, "on_each_pair's_order": {"agree": 2, "disagree": 0, "too_close_to_tell": 1}, "mean_difference": -0.02, "mean_absolute_difference_as_percent_of_the_mean_size": 5.1, "mean_absolute_difference_in_changes_between_members_as_percent_of_their_mean_size": 8.0}}}, {"quantity": "shift from free SiH2(NEt2)2's C bonded to 3 H and C, in eV", "methods_and_checks": ["Plane-wave PAW DFT in VASP 6.6.1, as the difference of total energies with and without a core hole, corrected on a surface for the hole's periodic images. Each functional takes the same structure, which r²SCAN+rVV10 in our DFT code relaxed, mostly from a learned potential's proposal. Each element's binding energies are tied to one measured line, so the functionals' agreement on their size shows little, and it's their changes between members that test them. The runs have a frozen core, and on our test molecules r²SCAN's 2p shifts of Al, Si, P and S were on average 6 to 7% larger than all-electron PySCF's, by up to 0.6 eV, and some metals' were off by as large a share or more. A small shift whose initial- and final-state parts nearly cancel can be off by a larger one. A member with unlike atoms of an element gives the sort that its note names. Unless the quantity names an element, that atom can be of another element from one member to the next, as the one that binds comes first. Outside metals each face has its own zero, its vacuum level, so a change of binding energy between faces includes that of their potentials, and spectra wouldn't show it as it stands. Members can differ in their site and coverage, and their own records have the known errors."], "members": [{"member": "bare C54-TiSi₂(001)", "note": "1s of C in SiH2(NEt2)2, bonded to 3 H and C; counted from free SiH2(NEt2)2's C bonded to 3 H and C; its own record has a doubt; its sort is unchecked against measurements", "r²SCAN": -1.44, "RPBE": -1.51, "PBEsol": -1.43}, {"member": "bare CoSi₂(111), ending in a Si–Co–Si trilayer", "note": "1s of C in SiH2(NEt2)2, bonded to 3 H and C; counted from free SiH2(NEt2)2's C bonded to 3 H and C; its own record has a doubt; its sort is unchecked against measurements", "r²SCAN": -0.43, "RPBE": -0.57, "PBEsol": -0.5}, {"member": "bare NiSi(010), in the setting Pnma, whose b is the shortest axis", "note": "1s of C in SiH2(NEt2)2, bonded to 3 H and C; the mean of 2 at -0.64 and 2 at -0.52 in r²SCAN; counted from free SiH2(NEt2)2's C bonded to 3 H and C; its sort is unchecked against measurements", "r²SCAN": -0.58, "RPBE": -0.69, "PBEsol": -0.62}], "agreement": {"margin": 0.1, "all methods": {"on_each_member's_sign": {"agree": 3, "disagree": 0}, "on_each_pair's_order": {"agree": 3, "disagree": 0}}, "RPBE against r²SCAN": {"on_each_member's_sign": {"agree": 3, "disagree": 0}, "on_each_pair's_order": {"agree": 3, "disagree": 0}, "mean_difference": -0.107, "mean_absolute_difference_as_percent_of_the_mean_size": 13.1, "mean_absolute_difference_in_changes_between_members_as_percent_of_their_mean_size": 6.9}, "PBEsol against r²SCAN": {"on_each_member's_sign": {"agree": 3, "disagree": 0}, "on_each_pair's_order": {"agree": 3, "disagree": 0}, "mean_difference": -0.0333, "mean_absolute_difference_as_percent_of_the_mean_size": 4.9, "mean_absolute_difference_in_changes_between_members_as_percent_of_their_mean_size": 7.9}}}, {"quantity": "shift from the substrate's own line, of a surface atom that the species has changed, in eV", "methods_and_checks": ["Plane-wave PAW DFT in VASP 6.6.1, as the difference of total energies with and without a core hole, corrected on a surface for the hole's periodic images. Each functional takes the same structure, which r²SCAN+rVV10 in our DFT code relaxed, mostly from a learned potential's proposal. Each element's binding energies are tied to one measured line, so the functionals' agreement on their size shows little, and it's their changes between members that test them. The runs have a frozen core, and on our test molecules r²SCAN's 2p shifts of Al, Si, P and S were on average 6 to 7% larger than all-electron PySCF's, by up to 0.6 eV, and some metals' were off by as large a share or more. A small shift whose initial- and final-state parts nearly cancel can be off by a larger one. A member with unlike atoms of an element gives the sort that its note names. Unless the quantity names an element, that atom can be of another element from one member to the next, as the one that binds comes first. Outside metals each face has its own zero, its vacuum level, so a change of binding energy between faces includes that of their potentials, and spectra wouldn't show it as it stands. Members can differ in their site and coverage, and their own records have the known errors."], "members": [{"member": "bare C54-TiSi₂(001)", "note": "2p3/2 of surface Ti bonded to 8 Si, and to N of the species; its own record has a doubt; its sort is unchecked against measurements", "r²SCAN": 0.79, "RPBE": 0.72, "PBEsol": 0.72}, {"member": "bare CoSi₂(111), ending in a Si–Co–Si trilayer", "note": "2p3/2 of surface Co bonded to 7 Si, and to Si of the species; its own record has a doubt; its sort is unchecked against measurements", "r²SCAN": 0.1, "RPBE": 0.08, "PBEsol": 0.07}, {"member": "bare NiSi(010), in the setting Pnma, whose b is the shortest axis", "note": "2p3/2 of surface Ni bonded to H and 4 Si, and to Si of the species; its sort is unchecked against measurements", "r²SCAN": 0.01, "RPBE": 0.01, "PBEsol": 0.0}], "agreement": {"margin": 0.1, "all methods": {"on_each_member's_sign": {"agree": 1, "disagree": 0, "too_close_to_tell": 2}, "on_each_pair's_order": {"agree": 2, "disagree": 0, "too_close_to_tell": 1}}, "RPBE against r²SCAN": {"on_each_member's_sign": {"agree": 1, "disagree": 0, "too_close_to_tell": 2}, "on_each_pair's_order": {"agree": 2, "disagree": 0, "too_close_to_tell": 1}, "mean_difference": -0.03, "mean_absolute_difference_as_percent_of_the_mean_size": 10.0, "mean_absolute_difference_in_changes_between_members_as_percent_of_their_mean_size": 9.0}, "PBEsol against r²SCAN": {"on_each_member's_sign": {"agree": 1, "disagree": 0, "too_close_to_tell": 2}, "on_each_pair's_order": {"agree": 2, "disagree": 0, "too_close_to_tell": 1}, "mean_difference": -0.0367, "mean_absolute_difference_as_percent_of_the_mean_size": 12.2, "mean_absolute_difference_in_changes_between_members_as_percent_of_their_mean_size": 7.7}}}]}